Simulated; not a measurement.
{"formula": "Cs2Cd2Se2S", "space_group": "C2/m", "property": "relaxed structure and formation energy", "method": {"name": "r²SCAN+rVV10", "program": "dft"}, "notes": ["A learned potential took the relaxation's first steps, and DFT finished it. No distortion of lower symmetry was looked for, except any that an order of spins or orbitals brings, so the crystal may be unstable against one.", "The hull is built from a list of measured and predicted phases of these elements, in the same method. Most of those were relaxed by a learned potential and then loosely by DFT, which in a few left the potential's cell as it was.", "The formation energy is relative to bcc Cs, hcp Cd, trigonal Se and orthorhombic S₈.", "Our list of phases has no other structure of this formula, so none was compared.", "The gap in r²SCAN+rVV10 is typically 20 to 30% too narrow, by our tests."], "values": {"formation_energy_eV_per_atom": -1.102, "energy_above_hull_meV_per_atom": 19, "cohesive_energy_eV_per_atom": 2.92, "band_gap_eV": 1.82, "gap_is_direct": true, "least_direct_gap_eV": 1.82, "density_g_per_cm3": 4.91, "volume_Å3_per_atom": 32.87, "magnetic_order": "none", "dimensions_of_bonding": 3, "is_polar": false, "nearest_neighbours_Å": {"Cd–S": 2.47, "Cd–Se": 2.69, "Cs–S": 3.38}, "neighbours": {"Cs": "2 S at 3.38 Å (81° apart) and 5 Se (2 at 3.76, 2 at 3.90 and 1 at 4.03 Å)", "Cd": "1 S at 2.47 Å and 3 Se (2 at 2.69 and 1 at 2.77 Å) [CdSSe₃ tetrahedron, angles 104 to 115°]", "Se": "3 Cd (2 at 2.69 and 1 at 2.77 Å) and 5 Cs (2 at 3.76, 2 at 3.90 and 1 at 4.03 Å)", "S": "2 Cd at 2.47 Å (180° apart) and 4 Cs at 3.38 Å"}, "shortest_distances_of_other_pairs_Å": {"Cd–Cd": 3.38}, "lowest_mixture_of_other_formulas": [{"formula": "Cs2CdSe2", "space_group": "Ibam", "share_of_atoms": 0.357, "formation_energy_eV_per_atom": -1.226, "structure_is_from": "OQMD"}, {"formula": "Cs2Cd3S4", "space_group": "Ibam", "share_of_atoms": 0.321, "formation_energy_eV_per_atom": -1.071, "structure_is_by_analogy": true}, {"formula": "Cs2Cd3Se4", "space_group": "Ibam", "share_of_atoms": 0.321, "formation_energy_eV_per_atom": -1.053, "structure_is_by_analogy": true}], "energy_above_that_mixture_meV_per_atom": 19}, "structure": {"cell": {"a": 14.252, "b": 4.4, "c": 8.711, "beta": 122.62}, "sites": [["Cs", "4i", 0.4371, 0, 0.6627], ["Cd", "4i", 0.1932, 0, 0.0742], ["Se", "4i", 0.1876, 0, 0.7515], ["S", "2a", 0, 0, 0]], "relaxed_in": "r²SCAN+rVV10", "before_relaxation": {"source": "a calculated one from the Alexandria database", "space_group": "C2/m", "cell": {"a": 14.638, "b": 4.483, "c": 8.86, "beta": 122.62}, "sites": [["Cs", "4i", 0.438, 0, 0.6685], ["Cd", "4i", 0.1913, 0, 0.0723], ["Se", "4i", 0.1908, 0, 0.7562], ["S", "2a", 0, 0, 0]]}}, "notes_on_the_results": {"notes": ["Through its 3 Se and 1 S, Cd shares edges with 2 Cd, and corners with 3 Cd (Cd–Se/S–Cd 110 to 180°). That count leaves out Cs.", "No moments survive from a start with parallel spins.", "The band gap is direct, at Γ."], "on_the_method": {"known_error": "On compounds with a large volume per atom in our tests, it missed measured formation enthalpies by 0.06 eV per atom and volumes by 1.7% on average. Its competing phases and elements may have used any of our builds. Put on one zero, their energies agreed within 0.13 meV per atom in nine of ten, but about one magnetic run in fifty ended in another state."}}, "run_times": {"relaxation_and_ground_state": ["The learned potential PET-MAD, first guess at the structure, which DFT may not use (7 atoms): 23 s on 4 vCPUs (Intel Xeon).", "r²SCAN+rVV10 single point, 2 runs (7 atoms): 9 s (45 k-points, spin-polarised) and 15 s (189 k-points) on 4 vCPUs (Intel Xeon).", "r²SCAN+rVV10 relaxation (7 atoms, 45 k-points, 5 steps): 11 s on 4 vCPUs (Intel Xeon).", "r²SCAN+rVV10 single point with band energies (7 atoms, 45 k-points, bands at 89 k-points): 8 s on 16 vCPUs (Intel Xeon).", "r²SCAN+rVV10 single point with band energies (7 atoms, 45 k-points, bands at 5 k-points): 8 s on 4 vCPUs (Intel Xeon).", "Together these used 6.5 vCPU-minutes."]}}